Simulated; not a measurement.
{"formula": "Cs2Sr2PuO6", "space_group": "C2/m", "property": "band gap", "method": {"name": "HSE06, without phonons or spin–orbit coupling", "program": "dft", "known_error": "We have no test on such magnets, and in our tests on four magnetic dioxides of actinides HSE06 missed the measured gap by 0.3 eV on average."}, "notes": ["The least direct gap is taken within one spin.", "Spin–orbit coupling, which is left out, splits a partly filled f shell, and may change this gap markedly.", "Coordinates of k are in the reciprocal axes of the conventional cell.", "The remaining notes are on the crystal's structure and ground state.", "A partly filled 5f shell has several states in r²SCAN, and a calculation can end in one that is up to 0.1 eV per atom above the lowest, with another gap and another ranking of the magnetic orders.", "r²SCAN puts the filled 5f levels of plutonium too high and the empty ones too low, so the real gap may be much wider than r²SCAN's, as it was by 1.5 to 2 eV in our tests of three dioxides.", "r²SCAN can choose the wrong magnetic order, or give one to a crystal that really has none."], "caution": "The crystal's structure or ground state is in some doubt; see the notes after the results.", "structure": {"cell": {"a": 6.342, "b": 10.727, "c": 7.212, "beta": 106.9}, "sites": [["Cs", "4g", 0, 0.1701, 0], ["Sr", "4h", 0, 0.3367, 0.5], ["Pu", "2c", 0, 0, 0.5], ["O", "4i", 0.2206, 0, 0.3332], ["O", "8j", 0.1904, 0.1435, 0.6596]], "relaxed_in": "r²SCAN", "starting_structure": "a calculated one from the Alexandria database"}, "values": {"band_gap_eV": 2.67, "gap_type": "indirect", "valence_top_at": "zone-boundary point k = (0, 1, 0)", "conduction_bottom_at": "Γ", "least_direct_gap_eV": 2.71, "least_direct_gap_at": "zone-boundary point k = (0, 1, 0)", "band_gap_with_spin_orbit_eV": null}, "ground_state": {"method": "r²SCAN", "program": "dft", "energy_above_hull_meV_per_atom": 27, "band_gap_eV": 0.92, "band_gap_with_spin_orbit_eV": 0.86, "magnetic_order": "ferromagnetic", "kind_of_order_is_decided_in_this_method": false}, "notes_on_the_results": {"notes": ["Both edges belong to the majority spin.", "HSE06 with spin–orbit coupling isn't set up here for magnets. The change that the coupling makes in r²SCAN would leave a gap of 2.61 eV, but what it does to this partly filled shell there needn't hold in HSE06.", "The remaining notes are on the crystal's structure and ground state.", "The ground state's moments on plutonium are the spins alone, without the orbital moments that spin–orbit coupling brings. The real moments on plutonium, and their order, may be quite different, or they may vanish.", "The magnetic order is undecided, since the lowest states are too close to rank with confidence.", "The gap depends on the order: in r²SCAN and on the same k-points, another state, with opposed spins and no net moment, has a gap that is 0.08 eV wider.", "A distortion to a lower symmetry shifts atoms by up to 0.01 Å, which is averaged out in the structure that is given."]}, "run_times": {"this_property": ["HSE06 single point with band energies, 2 runs (11 atoms, 48 k-points, bands at 5 k-points, spin-polarised): 10 to 11 min each on 16 vCPUs (Intel Xeon).", "PBEsol+U single point, 2 runs (11 atoms, 18 k-points, spin-polarised): 16 to 27 s each on 4 vCPUs (Intel Xeon).", "PBEsol+U single point (11 atoms, 18 k-points, spin-polarised): 45 s on 16 vCPUs (Intel Xeon).", "PBEsol+U search for the lowest filling of the orbitals (11 atoms, 18 k-points, spin-polarised, light settings): 64 s on 4 vCPUs (Intel Xeon).", "Together these used 6.0 vCPU-hours."]}}